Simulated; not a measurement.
{"formula": "Ce2P3N7", "space_group": "C2/c", "property": "effective masses", "method": {"name": "r²SCAN without spin–orbit coupling or phonons, as the bare bands' conductivity masses, averaged over each edge's carriers at 300 K", "program": "The DFT code and BoltzTraP2 26.3.1"}, "notes": ["A carrier's mass is the harmonic mean over directions.", "The distance to the next band is the least at one k-point, among the states within 0.1 eV of the edge.", "A density-of-states mass is that of one band with both spins which would hold as many carriers.", "The moments are held in their order, which a real crystal may have lost at 300 K. Another order, even of nearly the same energy, can halve or double a heavy mass.", "Coordinates of k are in the reciprocal axes of the conventional cell.", "The remaining notes are on the crystal's structure and ground state.", "r²SCAN leaves the 4f electron of trivalent Ce at the Fermi level, which can make an insulator a metal. A partly filled 4f shell has several states in r²SCAN, and a calculation can end in one that is up to 0.1 eV per atom above the lowest.", "Beside the open 4f shell of trivalent Ce, Eu or Yb, the gap in r²SCAN usually opens at the 4f levels, and was 4 to 8 times too narrow in our tests on five oxides.", "r²SCAN can choose the wrong magnetic order, or give one to a crystal that really has none."], "caution": "Some of these results are doubtful; see the notes after them.", "structure": {"cell": {"a": 7.816, "b": 10.282, "c": 7.803, "beta": 111.24}, "sites": [["Ce", "8f", 0.2255, 0.0405, 0.4803], ["P", "4e", 0, 0.743, 0.25], ["P", "8f", 0.1134, 0.2738, 0.1336], ["N", "4e", 0, 0.3464, 0.25], ["N", "8f", 0.0281, 0.3491, 0.9299], ["N", "8f", 0.1054, 0.1202, 0.1329], ["N", "8f", 0.177, 0.1621, 0.7723]], "relaxed_in": "r²SCAN", "starting_structure": "a calculated one from the Open Quantum Materials Database"}, "values": {"electron_mass_mₑ": 19, "electron_masses_by_direction_mₑ": {"along b": 12, "along a": 18, "normal to the ab plane": 45}, "electron_density_of_states_mass_mₑ": 11, "effective_density_of_conduction_states_at_300_K_per_cm3": 8.9e+20, "conduction_bottom_at": "near k = (0.73, 0, −0.42)", "distance_to_the_next_conduction_band_of_its_spin_eV": 0.0, "distance_to_the_conduction_bottom_of_the_other_spin_eV": 0.39, "hole_mass_mₑ": 17, "hole_masses_by_direction_mₑ": {"along b": 13, "at 2° from c": 14, "at 2° from the normal to the bc plane": 34}, "hole_density_of_states_mass_mₑ": 7.5, "effective_density_of_valence_states_at_300_K_per_cm3": 5.1e+20, "valence_top_at": "zone-boundary point k = (0, 1, 0)", "distance_to_the_next_valence_band_of_its_spin_eV": 0.0, "distance_to_the_valence_top_of_the_other_spin_eV": 2.14}, "ground_state": {"method": "r²SCAN", "program": "dft", "energy_above_hull_meV_per_atom": 0, "magnetic_order": "ferromagnetic", "kind_of_order_is_decided_in_this_method": false}, "notes_on_the_results": {"notes": ["HSE06 puts the conduction bottom at Γ, so the electrons' masses may differ from these.", "The gap of these bands, 0.76 eV, is well under HSE06's, 3.12, so their edges may be other states than the real ones, or have other shapes.", "The conduction band may be cerium's 4f, which r²SCAN misplaces.", "The remaining notes are on the crystal's structure and ground state.", "The magnetic order is undecided, since the lowest states are too close to rank with confidence.", "The gap depends on the order: in r²SCAN and on the same k-points, another state, with a net moment of 1.0 μB per formula unit, has a gap that is 0.09 eV wider."], "on_the_method": {"known_error": "We have no test on magnets or on bands as narrow as its electrons' and holes', whose masses depend strongly on the functional, and whose real carriers often hop as small polarons."}}, "run_times": {"this_property": ["r²SCAN single point with band energies, 5 runs (24 atoms, 144 k-points, spin-polarised): from 1.9 min (bands at 60 k-points) to 3.3 min (bands at 246 k-points) on 16 vCPUs (AMD EPYC), summing to 14 min.", "BoltzTraP2, band interpolation and Boltzmann transport (24 atoms, 19 bands, 266 irreducible k-points): 7 s on 4 vCPUs (Intel Xeon).", "Together these used 3.6 vCPU-hours."]}}